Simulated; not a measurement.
{"formula": "Ni2H", "space_group": "P-3m1", "property": "magnetic moments under pressure", "method": {"name": "r²SCAN, from cells of slightly less and more volume with the shape and atoms relaxed, at 0 K", "program": "dft", "known_error": "In our tests of r²SCAN on three strongly magnetic metals, the net moment's fall with pressure was within 12% of the measured one in two of them, but three times too small in YFe₂, and in 29 crystals whose d ln m/d ln V was 1 or more, another meta-GGA found no magnetic order in half, and typically differed by a factor of two in the rest."}, "caution": "The crystal's structure or ground state is in some doubt; see the notes after the results.", "structure": {"cell": {"a": 2.517, "c": 4.199}, "sites": [["Ni", "2d", "1/3", "2/3", 0.2605], ["H", "1a", 0, 0, 0]], "relaxed_in": "r²SCAN", "starting_structure": "a calculated one from the Materials Project"}, "values": {"log_moment_slope_with_log_volume": 2.33, "hydrostatic_bulk_modulus_GPa": 211}, "ground_state": {"method": "r²SCAN", "program": "dft", "energy_above_hull_meV_per_atom": 43, "magnetic_order": "antiferromagnetic"}, "notes_on_the_results": {"notes": ["With 2% less and more volume (steps of 0.02 in ln V), and the shape and atoms relaxed, in the same magnetic order, the pressure changes by +4.43 and −4.03 GPa, which is a bulk modulus of 211 GPa. Each 1% of volume changes a by 0.33% and c by 0.34%.", "The integral of the spin density's size, which is 0.36 μB per atom, changes by −4.75% when squeezed and by +4.55% when stretched, so d ln m/d ln V is 2.33.", "The remaining notes are on the crystal's structure and ground state.", "DFT often gives a metal weak moments that the real one lacks, so this one's may not be real."]}, "run_times": {"this_property": ["r²SCAN relaxation in a fixed cell, 5 runs (6 atoms, 2,178 k-points, spin-polarised): from 8 s to 11 s (both of those: 3 steps) on 16 vCPUs (AMD EPYC), summing to 46 s."]}}